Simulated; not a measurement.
{"material": "amorphous Dy₀.₉Zr₀.₁O₁.₅₅ on GaN", "family": "amorphous insulators on GaN and silicon carbide", "design": {"channel": "GaN", "host": "Dy", "guest": "Zr", "share": 0.1, "nitrogen": 0}, "what": "one periodic stack of amorphous Dy₀.₉Zr₀.₁O₁.₅₅ and GaN(0001), with two interfaces", "formula": "Dy36Ga120Zr4H18N120O71", "method": "Quenched from the melt with the learned potential PET-MAD, and partly relaxed in r²SCAN (our DFT code) with the channel's inner planes held. The barriers use this stack's line-up, HSE06 edges for the channel, and dielectric-dependent PBE0 edges for the vibrating glass. The channel is two mirrored halves, whose backs are capped with hydrogen and face each other across a gap.", "check_against_measurements": {"summary": "Barriers for holes were compared with 18 photoemission values from three groups, mostly of simple oxides on GaN. A change of insulator within one group's values was 0.63 eV off, against 1.03 eV for predicting no change, but among the metal oxides alone it was hardly better than predicting no change. Barriers for electrons failed the same check (1.6 eV off, no better than no change), and oxynitrides, the interface's own dipole and the other properties are unchecked.", "properties": {"barrier for holes": {"bar": "missed, with an error in a change of 0.63 eV, where 0.5 was allowed and predicting no change gives 1.03", "least_change_taken_as_resolved": "0.65 eV"}}, "failed": {"barrier for electrons": "an error in a change of 1.63 eV, against a bar of 0.50 and 1.60 for predicting no change"}}, "known_limit": "Against 12 measured cases on GaN and SiC, ten of this method's conduction edges were within about 0.8 eV, as often high as low. MgO's was about 3 eV too low, and that of an oxide of Al and Ti 1.5 eV too high. So a change in the barrier for electrons between insulators was no better than predicting none. Where our DFT code holds a lanthanide's 4f shell in the core, it uses pslibrary's PAW files with an added f projector. That projector was set by agreement with VASP, so a repeat in VASP isn't wholly independent.", "caveats": ["The learned potential treated Dy as Y. DFT has Dy with its 4f shell in the core, so the edges leave out any 4f levels.", "By our own rule, a cell is partly crystallised if its cations' strongest Bragg peak is over half a perfect crystal's. Glassy ones have 0.15 to 0.4 of it, and some lie between.", "The hybrid's gaps of these glasses can miss those of real films by about 2 eV either way. Silica's is 9.9 eV against a measured 8.9 (Afanas'ev and Stesmans, 2000), and MgO's barriers on GaN are 2.3 eV for holes and 0.1 for electrons, against a measured 1.2 and 2.8 (Supardan and colleagues, 2019)."], "quench_ps": 13.8, "partly_crystallised": false, "strongest_bragg_peak_of_the_cations": 0.436, "barriers_ev": {"electrons": 1.115, "holes": 1.07}, "r2scan_gap_at_one_k_point_ev": 2.12, "largest_force_left_ev_angstrom": 0.121, "structure_from_learned_potential": {"lattice_angstrom": [[9.567, 5.524, 0.0], [-9.567, 5.524, 0.0], [0.0, 0.0, 45.746]], "sites_fractional": [["Ga", 0.9898, 0.494, 0.6134], ["Ga", 0.1673, 0.829, 0.614], ["Ga", 0.0007, 0.9995, 0.6147], ["Ga", 0.1682, 0.335, 0.6145], ["Ga", 0.329, 0.6634, 0.6137], ["Ga", 0.3285, 0.1628, 0.6132], ["Ga", 0.5011, 0.4954, 0.6139], ["Ga", 0.6563, 0.8298, 0.6144], ["Ga", 0.5005, 0.0057, 0.6131], ["Ga", 0.6634, 0.3321, 0.6118], ["Ga", 0.8358, 0.6718, 0.6111], ["Ga", 0.8332, 0.164, 0.6118], ["N", 0.1617, 0.6602, 0.5998], ["N", 0.3311, 0.9975, 0.5993], ["N", 0.163, 0.1669, 0.5998], ["N", 0.3349, 0.5002, 0.6001], ["N", 0.4934, 0.8331, 0.5998], ["N", 0.4951, 0.3285, 0.5986], ["N", 0.663, 0.6664, 0.5997], ["N", 0.8299, 0.993, 0.6002], ["N", 0.6682, 0.1674, 0.5984], ["N", 0.8286, 0.5004, 0.5982], ["N", 0.006, 0.8381, 0.599], ["N", 0.0008, 0.3328, 0.5995], ["Ga", 0.1661, 0.666, 0.5569], ["Ga", 0.333, 0.9996, 0.5568], ["Ga", 0.166, 0.1667, 0.557], ["Ga", 0.3336, 0.4999, 0.5571], ["Ga", 0.4992, 0.8333, 0.5569], ["Ga", 0.4992, 0.3328, 0.5564], ["Ga", 0.6656, 0.6666, 0.5568], ["Ga", 0.8331, 0.9983, 0.557], ["Ga", 0.6668, 0.1667, 0.5561], ["Ga", 0.8329, 0.4999, 0.5561], ["Ga", 0.0017, 0.8348, 0.5566], ["Ga", 0.0008, 0.3337, 0.5568], ["N", 0.0, 0.5, 0.5426], ["N", 0.1667, 0.8333, 0.5426], ["N", 0.0, 0.0, 0.5426], ["N", 0.1667, 0.3333, 0.5426], ["N", 0.3333, 0.6667, 0.5426], ["N", 0.3333, 0.1667, 0.5426], ["N", 0.5, 0.5, 0.5426], ["N", 0.6667, 0.8333, 0.5426], ["N", 0.5, 0.0, 0.5426], ["N", 0.6667, 0.3333, 0.5426], ["N", 0.8333, 0.6667, 0.5426], ["N", 0.8333, 0.1667, 0.5426], ["Ga", 0.0, 0.5, 0.4998], ["Ga", 0.1667, 0.8333, 0.4998], ["Ga", 0.0, 0.0, 0.4998], ["Ga", 0.1667, 0.3333, 0.4998], ["Ga", 0.3333, 0.6667, 0.4998], ["Ga", 0.3333, 0.1667, 0.4998], ["Ga", 0.5, 0.5, 0.4998], ["Ga", 0.6667, 0.8333, 0.4998], ["Ga", 0.5, 0.0, 0.4998], ["Ga", 0.6667, 0.3333, 0.4998], ["Ga", 0.8333, 0.6667, 0.4998], ["Ga", 0.8333, 0.1667, 0.4998], ["N", 0.1667, 0.6667, 0.4858], ["N", 0.3333, 1.0, 0.4858], ["N", 0.1667, 0.1667, 0.4858], ["N", 0.3333, 0.5, 0.4858], ["N", 0.5, 0.8333, 0.4858], ["N", 0.5, 0.3333, 0.4858], ["N", 0.6667, 0.6667, 0.4858], ["N", 0.8333, 1.0, 0.4858], ["N", 0.6667, 0.1667, 0.4858], ["N", 0.8333, 0.5, 0.4858], ["N", 0.0, 0.8333, 0.4858], ["N", 1.0, 0.3333, 0.4858], ["Ga", 0.1667, 0.6667, 0.443], ["Ga", 0.3333, 1.0, 0.443], ["Ga", 0.1667, 0.1667, 0.443], ["Ga", 0.3333, 0.5, 0.443], ["Ga", 0.5, 0.8333, 0.443], ["Ga", 0.5, 0.3333, 0.443], ["Ga", 0.6667, 0.6667, 0.443], ["Ga", 0.8333, 1.0, 0.443], ["Ga", 0.6667, 0.1667, 0.443], ["Ga", 0.8333, 0.5, 0.443], ["Ga", 0.0, 0.8333, 0.443], ["Ga", 1.0, 0.3333, 0.443], ["N", 0.0, 0.5, 0.429], ["N", 0.1667, 0.8333, 0.429], ["N", 0.0, 0.0, 0.429], ["N", 0.1667, 0.3333, 0.429], ["N", 0.3333, 0.6667, 0.429], ["N", 0.3333, 0.1667, 0.429], ["N", 0.5, 0.5, 0.429], ["N", 0.6667, 0.8333, 0.429], ["N", 0.5, 0.0, 0.429], ["N", 0.6667, 0.3333, 0.429], ["N", 0.8333, 0.6667, 0.429], ["N", 0.8333, 0.1667, 0.429], ["Ga", 0.0, 0.5, 0.3862], ["Ga", 0.1667, 0.8333, 0.3862], ["Ga", 0.0, 0.0, 0.3862], ["Ga", 0.1667, 0.3333, 0.3862], ["Ga", 0.3333, 0.6667, 0.3862], ["Ga", 0.3333, 0.1667, 0.3862], ["Ga", 0.5, 0.5, 0.3862], ["Ga", 0.6667, 0.8333, 0.3862], ["Ga", 0.5, 0.0, 0.3862], ["Ga", 0.6667, 0.3333, 0.3862], ["Ga", 0.8333, 0.6667, 0.3862], ["Ga", 0.8333, 0.1667, 0.3862], ["N", 0.1667, 0.6667, 0.3722], ["N", 0.3333, 1.0, 0.3722], ["N", 0.1667, 0.1667, 0.3722], ["N", 0.3333, 0.5, 0.3722], ["N", 0.5, 0.8333, 0.3722], ["N", 0.5, 0.3333, 0.3722], ["N", 0.6667, 0.6667, 0.3722], ["N", 0.8333, 1.0, 0.3722], ["N", 0.6667, 0.1667, 0.3722], ["N", 0.8333, 0.5, 0.3722], ["N", 0.0, 0.8333, 0.3722], ["N", 1.0, 0.3333, 0.3722], ["H", 0.3333, 1.0, 0.3499], ["H", 0.1667, 0.1667, 0.3499], ["H", 0.3333, 0.5, 0.3499], ["H", 0.5, 0.8333, 0.3499], ["H", 0.6667, 0.6667, 0.3499], ["H", 0.6667, 0.1667, 0.3499], ["H", 0.8333, 0.5, 0.3499], ["H", 0.0, 0.8333, 0.3499], ["H", 1.0, 0.3333, 0.3499], ["Ga", 0.0013, 0.4997, 0.9986], ["Ga", 0.1713, 0.8353, 0.0072], ["Ga", 0.0008, 0.9988, 0.9989], ["Ga", 0.1632, 0.329, 0.9999], ["Ga", 0.3468, 0.6598, 0.0025], ["Ga", 0.3386, 0.175, 0.0014], ["Ga", 0.4929, 0.5132, 0.002], ["Ga", 0.6667, 0.8387, 0.9969], ["Ga", 0.5091, 0.0085, 0.9965], ["Ga", 0.6741, 0.343, 0.0006], ["Ga", 0.8333, 0.6658, 0.0019], ["Ga", 0.836, 0.1705, 0.9982], ["N", 0.1751, 0.6672, 0.012], ["N", 0.3396, 0.0044, 0.0131], ["N", 0.1658, 0.1632, 0.0142], ["N", 0.3202, 0.4873, 0.0183], ["N", 0.5029, 0.8406, 0.0131], ["N", 0.5052, 0.346, 0.0136], ["N", 0.6691, 0.6739, 0.0138], ["N", 0.8353, 0.0017, 0.0128], ["N", 0.6697, 0.1723, 0.0136], ["N", 0.8409, 0.5048, 0.0154], ["N", 0.0029, 0.8338, 0.0147], ["N", 0.9999, 0.3349, 0.0137], ["Ga", 0.1672, 0.6641, 0.0569], ["Ga", 0.3369, 0.0025, 0.057], ["Ga", 0.1661, 0.1665, 0.0566], ["Ga", 0.3314, 0.4975, 0.059], ["Ga", 0.5019, 0.8358, 0.0561], ["Ga", 0.5015, 0.3359, 0.0566], ["Ga", 0.6668, 0.6684, 0.0566], ["Ga", 0.8332, 0.0003, 0.0557], ["Ga", 0.6677, 0.1672, 0.0561], ["Ga", 0.8344, 0.5001, 0.0572], ["Ga", 0.9989, 0.8341, 0.0577], ["Ga", 0.9999, 0.333, 0.0562], ["N", 0.0, 0.5, 0.0708], ["N", 0.1667, 0.8333, 0.0708], ["N", 0.0, 0.0, 0.0708], ["N", 0.1667, 0.3333, 0.0708], ["N", 0.3333, 0.6667, 0.0708], ["N", 0.3333, 0.1667, 0.0708], ["N", 0.5, 0.5, 0.0708], ["N", 0.6667, 0.8333, 0.0708], ["N", 0.5, 0.0, 0.0708], ["N", 0.6667, 0.3333, 0.0708], ["N", 0.8333, 0.6667, 0.0708], ["N", 0.8333, 0.1667, 0.0708], ["Ga", 0.0, 0.5, 0.1135], ["Ga", 0.1667, 0.8333, 0.1135], ["Ga", 0.0, 0.0, 0.1135], ["Ga", 0.1667, 0.3333, 0.1135], ["Ga", 0.3333, 0.6667, 0.1135], ["Ga", 0.3333, 0.1667, 0.1135], ["Ga", 0.5, 0.5, 0.1135], ["Ga", 0.6667, 0.8333, 0.1135], ["Ga", 0.5, 0.0, 0.1135], ["Ga", 0.6667, 0.3333, 0.1135], ["Ga", 0.8333, 0.6667, 0.1135], ["Ga", 0.8333, 0.1667, 0.1135], ["N", 0.1667, 0.6667, 0.1275], ["N", 0.3333, 1.0, 0.1275], ["N", 0.1667, 0.1667, 0.1275], ["N", 0.3333, 0.5, 0.1275], ["N", 0.5, 0.8333, 0.1275], ["N", 0.5, 0.3333, 0.1275], ["N", 0.6667, 0.6667, 0.1275], ["N", 0.8333, 1.0, 0.1275], ["N", 0.6667, 0.1667, 0.1275], ["N", 0.8333, 0.5, 0.1275], ["N", 0.0, 0.8333, 0.1275], ["N", 1.0, 0.3333, 0.1275], ["Ga", 0.1667, 0.6667, 0.1703], ["Ga", 0.3333, 1.0, 0.1703], ["Ga", 0.1667, 0.1667, 0.1703], ["Ga", 0.3333, 0.5, 0.1703], ["Ga", 0.5, 0.8333, 0.1703], ["Ga", 0.5, 0.3333, 0.1703], ["Ga", 0.6667, 0.6667, 0.1703], ["Ga", 0.8333, 1.0, 0.1703], ["Ga", 0.6667, 0.1667, 0.1703], ["Ga", 0.8333, 0.5, 0.1703], ["Ga", 0.0, 0.8333, 0.1703], ["Ga", 1.0, 0.3333, 0.1703], ["N", 0.0, 0.5, 0.1843], ["N", 0.1667, 0.8333, 0.1843], ["N", 0.0, 0.0, 0.1843], ["N", 0.1667, 0.3333, 0.1843], ["N", 0.3333, 0.6667, 0.1843], ["N", 0.3333, 0.1667, 0.1843], ["N", 0.5, 0.5, 0.1843], ["N", 0.6667, 0.8333, 0.1843], ["N", 0.5, 0.0, 0.1843], ["N", 0.6667, 0.3333, 0.1843], ["N", 0.8333, 0.6667, 0.1843], ["N", 0.8333, 0.1667, 0.1843], ["Ga", 0.0, 0.5, 0.2271], ["Ga", 0.1667, 0.8333, 0.2271], ["Ga", 0.0, 0.0, 0.2271], ["Ga", 0.1667, 0.3333, 0.2271], ["Ga", 0.3333, 0.6667, 0.2271], ["Ga", 0.3333, 0.1667, 0.2271], ["Ga", 0.5, 0.5, 0.2271], ["Ga", 0.6667, 0.8333, 0.2271], ["Ga", 0.5, 0.0, 0.2271], ["Ga", 0.6667, 0.3333, 0.2271], ["Ga", 0.8333, 0.6667, 0.2271], ["Ga", 0.8333, 0.1667, 0.2271], ["N", 0.1667, 0.6667, 0.2411], ["N", 0.3333, 1.0, 0.2411], ["N", 0.1667, 0.1667, 0.2411], ["N", 0.3333, 0.5, 0.2411], ["N", 0.5, 0.8333, 0.2411], ["N", 0.5, 0.3333, 0.2411], ["N", 0.6667, 0.6667, 0.2411], ["N", 0.8333, 1.0, 0.2411], ["N", 0.6667, 0.1667, 0.2411], ["N", 0.8333, 0.5, 0.2411], ["N", 0.0, 0.8333, 0.2411], ["N", 1.0, 0.3333, 0.2411], ["H", 0.3333, 1.0, 0.2634], ["H", 0.1667, 0.1667, 0.2634], ["H", 0.3333, 0.5, 0.2634], ["H", 0.5, 0.8333, 0.2634], ["H", 0.6667, 0.6667, 0.2634], ["H", 0.6667, 0.1667, 0.2634], ["H", 0.8333, 0.5, 0.2634], ["H", 0.0, 0.8333, 0.2634], ["H", 1.0, 0.3333, 0.2634], ["Dy", 0.8316, 0.818, 0.9313], ["Dy", 0.3758, 0.4759, 0.8113], ["O", 0.4977, 0.4708, 0.6541], ["O", 0.2771, 0.7959, 0.7128], ["Dy", 0.18, 0.1552, 0.9364], ["O", 0.3107, 0.1441, 0.653], ["O", 0.4827, 0.7279, 0.8229], ["O", 0.1892, 0.4952, 0.7114], ["Dy", 0.4802, 0.7009, 0.9304], ["Dy", 0.798, 0.5262, 0.6783], ["Dy", 0.699, 0.7807, 0.8133], ["O", 0.9304, 0.5292, 0.8399], ["Zr", 0.0513, 0.3327, 0.7425], ["Dy", 0.3159, 0.2555, 0.7502], ["Dy", 0.3978, 0.0074, 0.7428], ["O", 0.8763, 0.2236, 0.9009], ["O", 0.2556, 0.4322, 0.7682], ["O", 0.5977, 0.1006, 0.8407], ["Dy", 0.7995, 0.8278, 0.6774], ["O", 0.9056, 0.1699, 0.7683], ["O", 0.1797, 0.8141, 0.6545], ["O", 0.6179, 0.1391, 0.9022], ["O", 0.5581, 0.9843, 0.7785], ["O", 0.3515, 0.1341, 0.8992], ["Dy", 0.4706, 0.2894, 0.682], ["O", 0.6844, 0.4181, 0.9043], ["O", 0.5855, 0.5552, 0.793], ["O", 0.2732, 0.5618, 0.9111], ["O", 0.8554, 0.7017, 0.6503], ["O", 0.6786, 0.8688, 0.9562], ["O", 0.697, 0.3717, 0.961], ["O", 0.1413, 0.2454, 0.8972], ["Dy", 0.3573, 0.5024, 0.6808], ["O", 0.9562, 0.4846, 0.653], ["O", 0.6605, 0.3332, 0.7077], ["O", 0.2584, 0.7794, 0.8585], ["O", 0.8401, 0.1584, 0.6518], ["O", 0.356, 0.1887, 0.9619], ["O", 0.0011, 0.5063, 0.9584], ["Dy", 0.6683, 0.9464, 0.7413], ["O", 0.9554, 0.5714, 0.7125], ["Dy", 0.0227, 0.7148, 0.7505], ["Dy", 0.6241, 0.6058, 0.7433], ["Dy", 0.7777, 0.3136, 0.8713], ["O", 0.8164, 0.9854, 0.8287], ["O", 0.4365, 0.4813, 0.8627], ["O", 0.4371, 0.422, 0.7174], ["Dy", 0.1342, 0.979, 0.8133], ["O", 0.338, 0.0147, 0.8271], ["O", 0.5376, 0.0379, 0.9567], ["Zr", 0.8535, 0.5282, 0.9341], ["Dy", 0.786, 0.3745, 0.7458], ["O", 0.6279, 0.3841, 0.8462], ["O", 0.7225, 0.6459, 0.7031], ["Dy", 0.2957, 0.6482, 0.7456], ["O", 0.8349, 0.9938, 0.7094], ["O", 0.2142, 0.506, 0.8329], ["O", 0.9748, 0.7665, 0.7985], ["Dy", 0.5279, 0.2183, 0.9337], ["Zr", 0.6339, 0.538, 0.8761], ["Dy", 0.2886, 0.2361, 0.8662], ["Dy", 0.0216, 0.439, 0.8127], ["O", 0.5046, 0.7325, 0.7259], ["O", 0.9145, 0.7056, 0.9064], ["O", 0.7954, 0.5632, 0.7596], ["O", 0.095, 0.049, 0.8539], ["O", 0.0052, 0.0044, 0.657], ["O", 0.1793, 0.344, 0.6555], ["Dy", 0.0682, 0.3873, 0.9247], ["O", 0.1638, 0.3171, 0.96], ["O", 0.3315, 0.2623, 0.8169], ["O", 0.838, 0.6646, 0.9623], ["O", 0.0338, 0.4938, 0.764], ["O", 0.896, 0.2792, 0.713], ["Dy", 0.9367, 0.1035, 0.8685], ["O", 0.3279, 0.1142, 0.7131], ["O", 0.761, 0.676, 0.8469], ["O", 0.5667, 0.0274, 0.7131], ["Dy", 0.003, 0.1845, 0.68], ["O", 0.76, 0.3302, 0.7951], ["Dy", 0.7031, 0.1904, 0.6794], ["O", 0.8494, 0.1803, 0.9584], ["Dy", 0.3498, 0.6426, 0.8682], ["O", 0.4463, 0.6156, 0.9738], ["O", 0.2583, 0.7983, 0.7725], ["O", 0.9671, 0.499, 0.8996], ["Dy", 0.7556, 0.1208, 0.8077], ["O", 0.0114, 0.9812, 0.9588], ["Dy", 0.4626, 0.8526, 0.6792], ["Dy", 0.0351, 0.6818, 0.8722], ["O", 0.1625, 0.0508, 0.7693], ["O", 0.8127, 0.9653, 0.9038], ["Dy", 0.1232, 0.6177, 0.681], ["O", 0.0195, 0.8667, 0.7189], ["O", 0.4828, 0.2121, 0.7649], ["O", 0.9094, 0.2611, 0.8404], ["O", 0.1145, 0.2039, 0.7242], ["Dy", 0.1693, 0.9682, 0.681], ["Dy", 0.4365, 0.9952, 0.8758], ["Dy", 0.3883, 0.8576, 0.8112], ["O", 0.6545, 0.3283, 0.6521], ["Dy", 0.7854, 0.5492, 0.809], ["O", 0.4904, 0.8468, 0.8962], ["Dy", 0.9702, 0.9933, 0.7466], ["Dy", 0.515, 0.222, 0.812], ["O", 0.3216, 0.6546, 0.6558], ["Zr", 0.7221, 0.0596, 0.927], ["O", 0.5186, 0.0285, 0.6534], ["O", 0.6218, 0.6445, 0.9114], ["O", 0.7529, 0.8324, 0.7655], ["O", 0.6241, 0.8197, 0.6552]]}, "structure_after_r2scan": {"lattice_angstrom": [[9.567, 5.524, 0.0], [-9.567, 5.524, 0.0], [0.0, 0.0, 45.746]], "sites_fractional": [["Ga", 0.9892, 0.4938, 0.6133], ["Ga", 0.1714, 0.8295, 0.6143], ["Ga", 0.0007, 1.0, 0.6148], ["Ga", 0.1705, 0.3364, 0.6157], ["Ga", 0.3276, 0.6603, 0.6135], ["Ga", 0.3273, 0.1613, 0.6133], ["Ga", 0.5006, 0.4939, 0.6144], ["Ga", 0.6538, 0.8289, 0.6148], ["Ga", 0.5027, 0.0083, 0.6117], ["Ga", 0.6637, 0.3317, 0.6124], ["Ga", 0.8371, 0.6725, 0.6117], ["Ga", 0.8352, 0.1649, 0.6122], ["N", 0.1613, 0.6597, 0.5997], ["N", 0.3318, 0.9979, 0.5988], ["N", 0.1628, 0.1675, 0.6], ["N", 0.3359, 0.4992, 0.6], ["N", 0.4921, 0.8326, 0.5998], ["N", 0.4951, 0.3272, 0.5989], ["N", 0.6635, 0.6664, 0.6002], ["N", 0.829, 0.9921, 0.6005], ["N", 0.6718, 0.1698, 0.5982], ["N", 0.828, 0.5007, 0.5984], ["N", 0.0085, 0.8387, 0.5996], ["N", 0.0027, 0.3336, 0.5998], ["Ga", 0.1659, 0.6659, 0.5569], ["Ga", 0.3327, 0.9997, 0.5565], ["Ga", 0.1659, 0.1671, 0.5572], ["Ga", 0.3335, 0.4994, 0.5572], ["Ga", 0.4989, 0.833, 0.5569], ["Ga", 0.4992, 0.3326, 0.5566], ["Ga", 0.6656, 0.6665, 0.5572], ["Ga", 0.8328, 0.9983, 0.5573], ["Ga", 0.6677, 0.1675, 0.556], ["Ga", 0.8326, 0.5, 0.5563], ["Ga", 0.0022, 0.835, 0.5569], ["Ga", 0.0013, 0.3339, 0.5571], ["N", 0.0, 0.5, 0.5426], ["N", 0.1667, 0.8333, 0.5426], ["N", 0.0, 0.0, 0.5426], ["N", 0.1667, 0.3333, 0.5426], ["N", 0.3333, 0.6667, 0.5426], ["N", 0.3333, 0.1667, 0.5426], ["N", 0.5, 0.5, 0.5426], ["N", 0.6667, 0.8333, 0.5426], ["N", 0.5, 0.0, 0.5426], ["N", 0.6667, 0.3333, 0.5426], ["N", 0.8333, 0.6667, 0.5426], ["N", 0.8333, 0.1667, 0.5426], ["Ga", 0.0, 0.5, 0.4998], ["Ga", 0.1667, 0.8333, 0.4998], ["Ga", 0.0, 0.0, 0.4998], ["Ga", 0.1667, 0.3333, 0.4998], ["Ga", 0.3333, 0.6667, 0.4998], ["Ga", 0.3333, 0.1667, 0.4998], ["Ga", 0.5, 0.5, 0.4998], ["Ga", 0.6667, 0.8333, 0.4998], ["Ga", 0.5, 0.0, 0.4998], ["Ga", 0.6667, 0.3333, 0.4998], ["Ga", 0.8333, 0.6667, 0.4998], ["Ga", 0.8333, 0.1667, 0.4998], ["N", 0.1667, 0.6667, 0.4858], ["N", 0.3333, 1.0, 0.4858], ["N", 0.1667, 0.1667, 0.4858], ["N", 0.3333, 0.5, 0.4858], ["N", 0.5, 0.8333, 0.4858], ["N", 0.5, 0.3333, 0.4858], ["N", 0.6667, 0.6667, 0.4858], ["N", 0.8333, 1.0, 0.4858], ["N", 0.6667, 0.1667, 0.4858], ["N", 0.8333, 0.5, 0.4858], ["N", 0.0, 0.8333, 0.4858], ["N", 1.0, 0.3333, 0.4858], ["Ga", 0.1667, 0.6667, 0.443], ["Ga", 0.3333, 1.0, 0.443], ["Ga", 0.1667, 0.1667, 0.443], ["Ga", 0.3333, 0.5, 0.443], ["Ga", 0.5, 0.8333, 0.443], ["Ga", 0.5, 0.3333, 0.443], ["Ga", 0.6667, 0.6667, 0.443], ["Ga", 0.8333, 1.0, 0.443], ["Ga", 0.6667, 0.1667, 0.443], ["Ga", 0.8333, 0.5, 0.443], ["Ga", 0.0, 0.8333, 0.443], ["Ga", 1.0, 0.3333, 0.443], ["N", 0.0, 0.5, 0.429], ["N", 0.1667, 0.8333, 0.429], ["N", 0.0, 0.0, 0.429], ["N", 0.1667, 0.3333, 0.429], ["N", 0.3333, 0.6667, 0.429], ["N", 0.3333, 0.1667, 0.429], ["N", 0.5, 0.5, 0.429], ["N", 0.6667, 0.8333, 0.429], ["N", 0.5, 0.0, 0.429], ["N", 0.6667, 0.3333, 0.429], ["N", 0.8333, 0.6667, 0.429], ["N", 0.8333, 0.1667, 0.429], ["Ga", 0.0, 0.5, 0.3862], ["Ga", 0.1667, 0.8333, 0.3862], ["Ga", 0.0, 0.0, 0.3862], ["Ga", 0.1667, 0.3333, 0.3862], ["Ga", 0.3333, 0.6667, 0.3862], ["Ga", 0.3333, 0.1667, 0.3862], ["Ga", 0.5, 0.5, 0.3862], ["Ga", 0.6667, 0.8333, 0.3862], ["Ga", 0.5, 0.0, 0.3862], ["Ga", 0.6667, 0.3333, 0.3862], ["Ga", 0.8333, 0.6667, 0.3862], ["Ga", 0.8333, 0.1667, 0.3862], ["N", 0.1667, 0.6667, 0.3722], ["N", 0.3333, 1.0, 0.3722], ["N", 0.1667, 0.1667, 0.3722], ["N", 0.3333, 0.5, 0.3722], ["N", 0.5, 0.8333, 0.3722], ["N", 0.5, 0.3333, 0.3722], ["N", 0.6667, 0.6667, 0.3722], ["N", 0.8333, 1.0, 0.3722], ["N", 0.6667, 0.1667, 0.3722], ["N", 0.8333, 0.5, 0.3722], ["N", 0.0, 0.8333, 0.3722], ["N", 1.0, 0.3333, 0.3722], ["H", 0.3333, 1.0, 0.3499], ["H", 0.1667, 0.1667, 0.3499], ["H", 0.3333, 0.5, 0.3499], ["H", 0.5, 0.8333, 0.3499], ["H", 0.6667, 0.6667, 0.3499], ["H", 0.6667, 0.1667, 0.3499], ["H", 0.8333, 0.5, 0.3499], ["H", 0.0, 0.8333, 0.3499], ["H", 1.0, 0.3333, 0.3499], ["Ga", 0.0006, 0.4992, 0.9983], ["Ga", 0.1709, 0.835, 0.0068], ["Ga", 0.9997, 0.9975, 0.9984], ["Ga", 0.1632, 0.3284, 0.9996], ["Ga", 0.3461, 0.6588, 0.002], ["Ga", 0.3383, 0.1741, 0.0008], ["Ga", 0.4922, 0.5126, 0.0013], ["Ga", 0.666, 0.8381, 0.9964], ["Ga", 0.5087, 0.0077, 0.9961], ["Ga", 0.6733, 0.3416, 1.0], ["Ga", 0.8316, 0.6647, 0.0015], ["Ga", 0.8357, 0.1697, 0.998], ["N", 0.1745, 0.6667, 0.0119], ["N", 0.3396, 0.004, 0.0129], ["N", 0.1655, 0.1622, 0.0138], ["N", 0.3207, 0.487, 0.0181], ["N", 0.5025, 0.8396, 0.0129], ["N", 0.5049, 0.3454, 0.0131], ["N", 0.6678, 0.6734, 0.0136], ["N", 0.835, 0.0011, 0.0126], ["N", 0.6693, 0.1714, 0.0133], ["N", 0.84, 0.5039, 0.015], ["N", 0.002, 0.8327, 0.0144], ["N", 0.9999, 0.3346, 0.0135], ["Ga", 0.1672, 0.664, 0.0567], ["Ga", 0.337, 0.0025, 0.0568], ["Ga", 0.166, 0.1665, 0.0563], ["Ga", 0.3314, 0.4973, 0.0588], ["Ga", 0.5019, 0.8358, 0.0559], ["Ga", 0.5015, 0.336, 0.0562], ["Ga", 0.6665, 0.6684, 0.0564], ["Ga", 0.8332, 0.0002, 0.0555], ["Ga", 0.6676, 0.1672, 0.0558], ["Ga", 0.8342, 0.4999, 0.0569], ["Ga", 0.9986, 0.8339, 0.0574], ["Ga", 0.9999, 0.3329, 0.056], ["N", 0.0, 0.5, 0.0708], ["N", 0.1667, 0.8333, 0.0708], ["N", 0.0, 0.0, 0.0708], ["N", 0.1667, 0.3333, 0.0708], ["N", 0.3333, 0.6667, 0.0708], ["N", 0.3333, 0.1667, 0.0708], ["N", 0.5, 0.5, 0.0708], ["N", 0.6667, 0.8333, 0.0708], ["N", 0.5, 0.0, 0.0708], ["N", 0.6667, 0.3333, 0.0708], ["N", 0.8333, 0.6667, 0.0708], ["N", 0.8333, 0.1667, 0.0708], ["Ga", 0.0, 0.5, 0.1135], ["Ga", 0.1667, 0.8333, 0.1135], ["Ga", 0.0, 0.0, 0.1135], ["Ga", 0.1667, 0.3333, 0.1135], ["Ga", 0.3333, 0.6667, 0.1135], ["Ga", 0.3333, 0.1667, 0.1135], ["Ga", 0.5, 0.5, 0.1135], ["Ga", 0.6667, 0.8333, 0.1135], ["Ga", 0.5, 0.0, 0.1135], ["Ga", 0.6667, 0.3333, 0.1135], ["Ga", 0.8333, 0.6667, 0.1135], ["Ga", 0.8333, 0.1667, 0.1135], ["N", 0.1667, 0.6667, 0.1275], ["N", 0.3333, 1.0, 0.1275], ["N", 0.1667, 0.1667, 0.1275], ["N", 0.3333, 0.5, 0.1275], ["N", 0.5, 0.8333, 0.1275], ["N", 0.5, 0.3333, 0.1275], ["N", 0.6667, 0.6667, 0.1275], ["N", 0.8333, 1.0, 0.1275], ["N", 0.6667, 0.1667, 0.1275], ["N", 0.8333, 0.5, 0.1275], ["N", 0.0, 0.8333, 0.1275], ["N", 1.0, 0.3333, 0.1275], ["Ga", 0.1667, 0.6667, 0.1703], ["Ga", 0.3333, 1.0, 0.1703], ["Ga", 0.1667, 0.1667, 0.1703], ["Ga", 0.3333, 0.5, 0.1703], ["Ga", 0.5, 0.8333, 0.1703], ["Ga", 0.5, 0.3333, 0.1703], ["Ga", 0.6667, 0.6667, 0.1703], ["Ga", 0.8333, 1.0, 0.1703], ["Ga", 0.6667, 0.1667, 0.1703], ["Ga", 0.8333, 0.5, 0.1703], ["Ga", 0.0, 0.8333, 0.1703], ["Ga", 1.0, 0.3333, 0.1703], ["N", 0.0, 0.5, 0.1843], ["N", 0.1667, 0.8333, 0.1843], ["N", 0.0, 0.0, 0.1843], ["N", 0.1667, 0.3333, 0.1843], ["N", 0.3333, 0.6667, 0.1843], ["N", 0.3333, 0.1667, 0.1843], ["N", 0.5, 0.5, 0.1843], ["N", 0.6667, 0.8333, 0.1843], ["N", 0.5, 0.0, 0.1843], ["N", 0.6667, 0.3333, 0.1843], ["N", 0.8333, 0.6667, 0.1843], ["N", 0.8333, 0.1667, 0.1843], ["Ga", 0.0, 0.5, 0.2271], ["Ga", 0.1667, 0.8333, 0.2271], ["Ga", 0.0, 0.0, 0.2271], ["Ga", 0.1667, 0.3333, 0.2271], ["Ga", 0.3333, 0.6667, 0.2271], ["Ga", 0.3333, 0.1667, 0.2271], ["Ga", 0.5, 0.5, 0.2271], ["Ga", 0.6667, 0.8333, 0.2271], ["Ga", 0.5, 0.0, 0.2271], ["Ga", 0.6667, 0.3333, 0.2271], ["Ga", 0.8333, 0.6667, 0.2271], ["Ga", 0.8333, 0.1667, 0.2271], ["N", 0.1667, 0.6667, 0.2411], ["N", 0.3333, 1.0, 0.2411], ["N", 0.1667, 0.1667, 0.2411], ["N", 0.3333, 0.5, 0.2411], ["N", 0.5, 0.8333, 0.2411], ["N", 0.5, 0.3333, 0.2411], ["N", 0.6667, 0.6667, 0.2411], ["N", 0.8333, 1.0, 0.2411], ["N", 0.6667, 0.1667, 0.2411], ["N", 0.8333, 0.5, 0.2411], ["N", 0.0, 0.8333, 0.2411], ["N", 1.0, 0.3333, 0.2411], ["H", 0.3333, 1.0, 0.2634], ["H", 0.1667, 0.1667, 0.2634], ["H", 0.3333, 0.5, 0.2634], ["H", 0.5, 0.8333, 0.2634], ["H", 0.6667, 0.6667, 0.2634], ["H", 0.6667, 0.1667, 0.2634], ["H", 0.8333, 0.5, 0.2634], ["H", 0.0, 0.8333, 0.2634], ["H", 1.0, 0.3333, 0.2634], ["Dy", 0.827, 0.8148, 0.9303], ["Dy", 0.3645, 0.4648, 0.8107], ["O", 0.4973, 0.4669, 0.6545], ["O", 0.266, 0.7878, 0.7132], ["Dy", 0.1765, 0.1513, 0.936], ["O", 0.3042, 0.1355, 0.6529], ["O", 0.4641, 0.7117, 0.8211], ["O", 0.1902, 0.4929, 0.7114], ["Dy", 0.4757, 0.6958, 0.929], ["Dy", 0.7923, 0.5239, 0.6789], ["Dy", 0.6836, 0.7675, 0.8129], ["O", 0.9214, 0.5131, 0.8392], ["Zr", 0.0575, 0.3349, 0.7432], ["Dy", 0.3059, 0.2413, 0.7507], ["Dy", 0.3903, 0.9972, 0.7426], ["O", 0.8715, 0.2202, 0.9013], ["O", 0.2584, 0.4304, 0.767], ["O", 0.5627, 0.0567, 0.8355], ["Dy", 0.7935, 0.8268, 0.6771], ["O", 0.9297, 0.2133, 0.7754], ["O", 0.2011, 0.8188, 0.6551], ["O", 0.6106, 0.1307, 0.9002], ["O", 0.5498, 0.9634, 0.7752], ["O", 0.3438, 0.1295, 0.8988], ["Dy", 0.4648, 0.2813, 0.682], ["O", 0.6807, 0.4156, 0.9046], ["O", 0.578, 0.5422, 0.7931], ["O", 0.2681, 0.5507, 0.9106], ["O", 0.8598, 0.704, 0.6509], ["O", 0.6749, 0.8659, 0.9557], ["O", 0.6951, 0.3661, 0.9603], ["O", 0.1303, 0.2358, 0.8969], ["Dy", 0.3786, 0.5212, 0.6834], ["O", 0.9521, 0.4856, 0.6527], ["O", 0.6577, 0.3268, 0.7084], ["O", 0.2462, 0.7653, 0.8567], ["O", 0.8451, 0.1615, 0.6522], ["O", 0.3539, 0.1844, 0.9612], ["O", 0.0001, 0.5067, 0.958], ["Dy", 0.6413, 0.9118, 0.7374], ["O", 0.9498, 0.5668, 0.7126], ["Dy", 0.0208, 0.7131, 0.7513], ["Dy", 0.6155, 0.5868, 0.7436], ["Dy", 0.7801, 0.3175, 0.8725], ["O", 0.8095, 0.9759, 0.8261], ["O", 0.4268, 0.4702, 0.8616], ["O", 0.4316, 0.4068, 0.7175], ["Dy", 0.1199, 0.9697, 0.8129], ["O", 0.3177, 0.0077, 0.8294], ["O", 0.5355, 0.0353, 0.956], ["Zr", 0.8512, 0.5276, 0.934], ["Dy", 0.7917, 0.3717, 0.7454], ["O", 0.6186, 0.3691, 0.8469], ["O", 0.7066, 0.6409, 0.702], ["Dy", 0.2865, 0.6448, 0.7469], ["O", 0.8261, 0.9894, 0.7097], ["O", 0.1946, 0.4749, 0.8336], ["O", 0.9652, 0.7551, 0.7987], ["Dy", 0.5246, 0.2139, 0.9327], ["Zr", 0.6216, 0.5256, 0.8754], ["Dy", 0.275, 0.2247, 0.8656], ["Dy", 0.0061, 0.4131, 0.8113], ["O", 0.4849, 0.7042, 0.7232], ["O", 0.9172, 0.7061, 0.9065], ["O", 0.7919, 0.5574, 0.7592], ["O", 0.081, 0.0442, 0.853], ["O", 0.0024, 0.0041, 0.6571], ["O", 0.1853, 0.3487, 0.6566], ["Dy", 0.0632, 0.3813, 0.9249], ["O", 0.1624, 0.3139, 0.9597], ["O", 0.3177, 0.2504, 0.8151], ["O", 0.8291, 0.6608, 0.9618], ["O", 0.0414, 0.5039, 0.7634], ["O", 0.8969, 0.2758, 0.714], ["Dy", 0.9231, 0.0955, 0.8676], ["O", 0.3178, 0.104, 0.7126], ["O", 0.7493, 0.6635, 0.8464], ["O", 0.5531, 0.0138, 0.7109], ["Dy", 0.0092, 0.1885, 0.6805], ["O", 0.7445, 0.3192, 0.7942], ["Dy", 0.7022, 0.185, 0.6801], ["O", 0.8486, 0.179, 0.9582], ["Dy", 0.3337, 0.6271, 0.8671], ["O", 0.4421, 0.6126, 0.9728], ["O", 0.2526, 0.8024, 0.7724], ["O", 0.9625, 0.4951, 0.8988], ["Dy", 0.7403, 0.107, 0.8059], ["O", 0.0064, 0.9778, 0.9582], ["Dy", 0.435, 0.8546, 0.6754], ["Dy", 0.0254, 0.6741, 0.8703], ["O", 0.1498, 0.0326, 0.7681], ["O", 0.7981, 0.9577, 0.9028], ["Dy", 0.1178, 0.6048, 0.6817], ["O", 0.0046, 0.8573, 0.7179], ["O", 0.4677, 0.1949, 0.7658], ["O", 0.8815, 0.2423, 0.8408], ["O", 0.1032, 0.192, 0.7258], ["Dy", 0.16, 0.9597, 0.681], ["Dy", 0.423, 0.9842, 0.8755], ["Dy", 0.384, 0.8583, 0.8118], ["O", 0.6548, 0.3265, 0.6527], ["Dy", 0.7772, 0.5376, 0.8086], ["O", 0.4732, 0.8322, 0.8942], ["Dy", 0.9568, 0.9799, 0.7461], ["Dy", 0.5003, 0.2115, 0.8125], ["O", 0.3159, 0.6462, 0.6549], ["Zr", 0.7184, 0.0578, 0.9272], ["O", 0.5228, 0.0381, 0.6515], ["O", 0.6179, 0.6399, 0.9102], ["O", 0.7396, 0.8191, 0.7647], ["O", 0.6145, 0.8171, 0.6555]]}, "definitions": "The barrier for holes is the channel's valence edge less the insulator's, and that for electrons is the insulator's conduction edge less the channel's. By our own rule, the glass's valence edge passes over one filled level for every 20 anions, which in oxides usually puts it 0.2 to 0.7 eV under the highest, and with nitrogen can put it further. Its conduction edge passes over up to as many empty levels that are spread over fewer than ten atoms.", "run_times": ["r²SCAN and HSE06 on the channel's crystal in our DFT code (4 atoms): 11 s on 16 vCPUs (Intel Xeon).", "melt, quench and vibrations of the glass with PET-MAD, 6 runs (97 atoms): 783 to 2,592 s each on 4 vCPUs (AMD EPYC, Intel Xeon).", "r²SCAN relaxation of the glass in our DFT code, 6 runs (97 atoms): 137 to 662 s each on 16 vCPUs (AMD EPYC, Intel Xeon).", "levels of the glass in our DFT code, once with HSE06 and twice with dielectric-dependent PBE0, 6 runs (97 atoms): 318 to 1,573 s each on 16 vCPUs (Intel Xeon).", "melt and quench of the insulator on the channel with PET-MAD, 10 runs (279 atoms): 537 to 4,235 s each on 16 vCPUs (AMD EPYC, Intel Xeon).", "r²SCAN relaxation of the stack in our DFT code, 10 runs (369 atoms): 429 to 1,408 s each on 16 vCPUs (Intel Xeon)."]}